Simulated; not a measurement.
{"formula": "CaCo2P2", "space_group": "I4/mmm", "property": "core-level shift in X-ray photoemission", "of": {"line": "Ca 2p", "reference": "calcium, in space group 225"}, "method": {"name": "r²SCAN without spin–orbit coupling, with a core electron lifted to the Fermi level on one atom in a supercell of 40 atoms, and the valence electrons relaxed (ΔSCF). Our own script subtracts the reference crystal's result", "program": "VASP 6.6.1", "known_error": "Our only tests on magnets were ten lines of Fe, Co, Ni, NiO, Co₃Sn₂S₂, CuBi₂O₄ and VN (to which r²SCAN gives moments), of which divalent Cu's lay 1.5 eV below the measured one, and the others from 0.7 below to 0.4 above, while in ionic oxides without moments most lines were about 1 eV too high."}, "notes": ["A positive shift is a higher binding energy than the reference's. The initial-state part is from the level's depth in the ground state, and the screening part is positive where the hole is screened less well than in the reference. Satellites, vibrations and surfaces are left out.", "The level's depth is from the crystal's own cell, and the screening part from two runs of the supercell with the same settings, with the hole and without. There the hole's atom is a species of its own, and the others may have softer PAW files.", "The reference was calculated at its measured structure.", "The remaining notes are on the crystal's structure and ground state.", "r²SCAN can give a metal moments that are too large, or that the real one lacks, and can choose the wrong order."], "structure": {"cell": {"a": 3.84, "c": 9.527}, "sites": [["Ca", "2a", 0, 0, 0], ["Co", "4d", 0, 0.5, 0.25], ["P", "4e", 0, 0, 0.366]], "relaxed_in": "r²SCAN", "starting_structure": "a calculated one from the Materials Project"}, "values": {"binding_energy_from_the_fermi_level_eV": 344.89, "binding_energy_shift_eV": -1.31, "initial_state_part_eV": -1.92, "screening_part_eV": 0.61, "counted_from": "the Fermi level", "reference_counted_from": "the Fermi level"}, "ground_state": {"method": "r²SCAN", "program": "our DFT code", "energy_above_hull_meV_per_atom": 0, "magnetic_order": "ferromagnetic"}, "notes_on_the_results": {"notes": ["The spins were started in the crystal's ferromagnetic order. The reference, calcium, is calculated with no moments allowed, so any shift includes what the moments themselves do."]}, "run_times": {"this_property": ["VASP, r²SCAN ground state with its core levels, 2 runs: 11 s (1 atom, 17×17×17 k-mesh) and 1.9 min (5 atoms, 1,600 k-points, spin-polarised) on 16 vCPUs.", "VASP, r²SCAN ΔSCF core-level binding energy from a ground state and a core-hole run, 2 runs: 13 min (40 atoms, 75 k-points, spin-polarised) and 15 min (27 atoms, 3×3×3 k-mesh) on 16 vCPUs (AMD EPYC).", "Together these used 8.0 vCPU-hours.", "Its runs, timed or not, include those on its reference."]}}